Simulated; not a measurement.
{"film": "amorphous Al₂O₃", "gas": "HF", "bond": "Al–O", "reaction": "Al–O + HF → Al–F + H–O", "method": "Plane-wave PAW DFT in VASP 6.6.1, at Γ, in fixed periodic cells with one molecule and no spin. The learned potential PET-MAD, with D3(BJ), proposed paths from each bond's roomiest sides, chose the bonds that DFT repeats, and chose the optimiser's steps. r²SCAN+rVV10 converged every minimum and saddle on its own forces at 400 eV, and relaxed down both sides of each saddle. Vibrations, and the energies that an outcome or a doubt quotes, are also at those settings. The other energies are single points at those structures, at 600 eV and with harder PAW datasets for most non-metals, in r²SCAN+rVV10, r²SCAN, rev-vdW-DF2 and PBE0-D3(BJ), of which the last three may prefer other structures. The top and the products were also tried as a triplet and with opposed spins, in r²SCAN+rVV10.", "cells": "The film is modelled by 6 periodic cells, with no surface, which were chosen from 8 for a low energy and a wide gap. First the learned potential PET-MAD-S 1.6 quenched them from the melt at a median of about 60 K/ps, with springs to keep hot anions from pairing. r²SCAN, in an earlier build of our DFT code, then aged each by keeping whichever of over 100 local disturbances lowered it, and r²SCAN+rVV10 relaxed it to zero stress. This record uses 3 of them, with their atoms relaxed again in VASP.", "atoms_in_a_cell": {"Al": 44, "O": 66}, "check_against_measurements": "These reactions missed our check against the literature, which is thin, and covers only H₂O and H₂ at Si–O, Ge–O, Si–Si and Si–N. With zero-point energies, r²SCAN+rVV10's lowest energies of reaction were 0.5 to 1.6 eV under four measured enthalpies, in silica, a sodium silicate and amorphous silicon, with one sign right. That mean error of 1.1 eV, or 530% of their size, misses both our first mark of 35% and the looser 0.3 eV that replaced it. Looking afterwards, we found each measured value between our lowest and typical ones, so these quickly made cells' most strained bonds are probably weaker than those that such measurements see. Only two of three measured orders were right, as H₂ came out harder to free from silicon than from its nitride. Two barriers met their mark of 25% on average, which says little: H₂'s release from silicon was 36% too high, and SiO₂'s typical barrier for H₂O matched a value that a model only extrapolates from the growth of cracks.", "known_errors": "In 14 such reactions of small molecules, all four functionals put the top too low against CCSD(T), by 0.16 to 0.23 eV on average (12 to 18%). So their agreement doesn't bound the error, and a rate may be 10³ to 10⁴ times too high at 25 °C, though tunnelling would raise the true one. Their energies of reaction were 0.03 to 0.05 eV off (4 to 8%). At 26 bonds in films, none of them a sulphide or selenide, our second DFT code agreed in r²SCAN+rVV10 to about 0.01 eV (1 to 2%). So did a 2×2×2 mesh, but for In₂O₃ and silicon's Si–Si, where it was 0.05 to 0.08 eV higher (3 to 13%). The search can miss the molecule's lowest pose near a bond, which leaves a barrier too low. The rest is by the learned potential. In a cell twice as wide, tops moved by 0.05 eV on average (3%) and products by 0.08 eV (13%), mostly down. The choice of random bonds leaves a typical value unsure by about 0.2 eV (11% of a top, and 27% of an energy of reaction), and a lowest value depends on these cells' few most strained bonds. The search is less sure in a film with a metal. In three of six such cases, twice the effort found a top or products 0.3 to 0.4 eV lower (about half the lowest values' mean size). It moved medians by up to 0.4 eV (45% of their mean size) for H₂O, and by up to 1.9 eV (160%) for HBr in Al₂O₃, so a large molecule's typical values in a dense film mean little.", "definitions": "The molecule H–Y splits across one of the film's bonds M–X, to give M–Y and X–H. Here M is Al, X is O, and Y is the molecule's F. At a metal, Y usually ends among several cations, of which M is only one and needn't be the nearest, so a film's different bonds can give much the same products. Energies over the free gas include the strain of making room in a cell of fixed volume, which a surface would spare, and which can outweigh the bonds' own energies in a dense film or for a large molecule. The molecule reacts alone, inside the film. A second molecule, a surface, a charge or a radical can lower the barrier greatly. Other reactions, as where H goes to an atom that isn't bonded to M, weren't searched, and may be easier or end lower. These products too may lie lower once they have moved further apart. The top is the path's highest saddle, and the barrier counts from the lowest minimum found before it, which is usually the intact molecule near the bond or bound to M. Its way through the film to that minimum isn't included, and may be the slower step. The potential also proposed other forms of the molecule and of the products near the path's two ends, and the ways between those and the path weren't followed. The energy of reaction is that of the products' lowest form found. Where the film relaxed lower once the gas was taken away, energies count from that. Rates are for one bond, by harmonic transition-state theory, with no tunnelling or back reaction. Only the molecule, M, X and X's own H vibrate, none more softly than 60 cm⁻¹. A prefactor goes with the barrier as given, and so holds the zero-point term. The rate at 1 bar is the rate once there times the chance that a molecule is there, in equilibrium with an ideal gas, and free energies have each gas at 1 bar. The film needn't last at these temperatures.", "search": "The cells have 610 such bonds. The potential searched 24 at random, and 24 more whose tops or products were their cell's lowest in a quicker look at the rest. At the random ones it found products that didn't last at 11, the molecule splitting at another bond first at 6, no path at 3, a saddle at 2 and the molecule falling apart once it was put there at 2. Those counts aren't DFT's.", "summary_eV": {"the lowest top over the free gas": {"r²SCAN+rVV10": -0.57, "r²SCAN": -0.38, "rev-vdW-DF2": -0.41, "PBE0-D3(BJ)": -0.42, "note": "Of the 6 bonds studied, the molecule splits at another bond first at 2 and falls apart with no barrier once it's put there at 2. The lowest start with no barrier lies about 0.6 eV over the free gas, in r²SCAN+rVV10. By the potential, the molecule splits at another bond first at 6 of 24 random bonds, so it may have easier ways to react."}, "the barrier at the bond with the lowest top": {"r²SCAN+rVV10": 0.05, "r²SCAN": 0.04, "rev-vdW-DF2": 0.07, "PBE0-D3(BJ)": 0.04, "note": "Of the 6 bonds studied, the molecule splits at another bond first at 2 and falls apart with no barrier once it's put there at 2. By the potential, the molecule splits at another bond first at 6 of 24 random bonds, so it may have easier ways to react."}, "the lowest energy of reaction": {"r²SCAN+rVV10": -1.59, "r²SCAN": -1.38, "rev-vdW-DF2": -1.37, "PBE0-D3(BJ)": -1.41, "note": "M and X stay bonded."}, "a typical top over the free gas": {"note": "Of the 3 typical bonds studied, the molecule splits at another bond first at 2 and falls apart with no barrier once it's put there at 1."}, "a typical barrier": {"note": "None is given at a metal, where it would mostly measure dragging a bound molecule from another cation to a crowded bond."}, "a typical energy of reaction": {"r²SCAN+rVV10": -0.17, "r²SCAN": 0.02, "rev-vdW-DF2": 0.12, "PBE0-D3(BJ)": -0.02, "note": "It's over 3 bonds. The potential found a path of this reaction's own at only 4 of 24 random bonds. M and X stay bonded at 3 of them."}}, "methods_agree_on": {"the sign of the lowest energy of reaction": true, "the sign of a typical energy of reaction": false, "the order of the bonds' tops": true, "the order of their energies of reaction": true}, "bonds": [{"cell": 1, "atoms_M_and_X": [29, 72], "chosen_for": "being typical", "outcome": "By DFT, the molecule splits at another bond first, so only these products are given, as DFT relaxed them from the potential's. M and X stay bonded in the products.", "over_the_free_gas_and_the_bare_film_eV": {"products": {"r²SCAN+rVV10": 0.34, "r²SCAN": 0.52, "rev-vdW-DF2": 0.66, "PBE0-D3(BJ)": 0.46}}, "r²SCAN+rVV10": {"zero-point_energies_to_add_eV": {"products": 0.13}, "bare_film": {"M's_neighbours_Å": "O 1.74, O 1.76, O 1.78, O 1.83", "X's_neighbours_Å": "Al 1.74, Al 1.75, Al 1.88", "angles_at_X_from_M_degrees": [114, 116], "distances_Å": {"M–X": 1.74}, "Bader_charges": {"M": 2.48, "X": -1.67}, "gap_at_Γ_eV": {"r²SCAN+rVV10": 4.46, "PBE0-D3(BJ)": 6.4}}, "products": {"distances_Å": {"M–X": 1.85, "M–Y": 1.73, "Y–H": 3.35, "X–H": 0.98}, "Bader_charges": {"M": 2.51, "X": -1.52, "Y": -0.88, "H": 0.63}, "Y's_neighbours_Å": "Al 1.73, Al 2.35", "other_bonds_changed": {"made": {"Al–O": 1}}, "gap_at_Γ_eV": {"r²SCAN+rVV10": 4.34, "PBE0-D3(BJ)": 6.31}}, "atoms_about_M_in_the_products_Å": "Al(M) 0.00 0.00 0.00; F(Y) -0.40 1.55 0.63; O 1.59 0.73 -0.33; O 0.00 -1.36 -1.20; O(X) 0.40 -1.01 1.50; O -1.86 -0.62 0.31; H(H) -0.29 -1.70 1.41; Al -1.77 -1.65 -1.31; O -1.59 0.53 2.63; Al 0.08 0.23 3.14; O 1.72 0.77 2.56; Al 1.98 -1.94 1.67; Al -2.67 -0.75 2.05; O -2.66 2.18 0.34; O 1.27 -3.34 0.92; Al -2.11 2.25 2.09; O -2.05 -2.44 2.34; O -0.54 2.98 2.80; O 0.05 -1.37 3.99; O 2.70 -1.78 3.25; Al -0.75 -3.03 3.64", "rates": {"25 °C": {"free_energy_of_reaction_eV": 0.89}, "400 °C": {"free_energy_of_reaction_eV": 1.48}, "900 °C": {"free_energy_of_reaction_eV": 2.25}}}}, {"cell": 1, "atoms_M_and_X": [38, 52], "chosen_for": "a low top", "outcome": "The path has one saddle. M and X stay bonded in the products.", "over_the_free_gas_and_the_bare_film_eV": {"before the top": {"r²SCAN+rVV10": -0.55, "r²SCAN": -0.36, "rev-vdW-DF2": -0.37, "PBE0-D3(BJ)": -0.41}, "top": {"r²SCAN+rVV10": -0.5, "r²SCAN": -0.3, "rev-vdW-DF2": -0.3, "PBE0-D3(BJ)": -0.34}, "products": {"r²SCAN+rVV10": -0.67, "r²SCAN": -0.48, "rev-vdW-DF2": -0.38, "PBE0-D3(BJ)": -0.53}}, "barrier_eV": {"r²SCAN+rVV10": 0.06, "r²SCAN": 0.05, "rev-vdW-DF2": 0.08, "PBE0-D3(BJ)": 0.06}, "r²SCAN+rVV10": {"zero-point_energies_to_add_eV": {"before the top": 0.04, "top": 0.03, "products": 0.11}, "top's_imaginary_wavenumber_with_the_rest_of_the_film_held_per_cm": 30, "bare_film": {"M's_neighbours_Å": "O 1.77, O 1.84, O 1.85, O 1.85, O 1.96", "X's_neighbours_Å": "Al 1.82, Al 1.84, Al 1.85", "angles_at_X_from_M_degrees": [92, 145], "distances_Å": {"M–X": 1.85}, "Bader_charges": {"M": 2.51, "X": -1.66}, "gap_at_Γ_eV": {"r²SCAN+rVV10": 4.46, "PBE0-D3(BJ)": 6.4}}, "before the top": {"distances_Å": {"M–X": 1.97, "M–Y": 2.88, "Y–H": 1.05, "X–H": 1.36}, "Bader_charges": {"M": 2.51, "X": -1.61, "Y": -0.82, "H": 0.7}, "Y's_neighbours_Å": "H 1.05", "gap_at_Γ_eV": {"r²SCAN+rVV10": 4.52, "PBE0-D3(BJ)": 6.45}}, "top": {"distances_Å": {"M–X": 2.06, "M–Y": 2.44, "Y–H": 1.21, "X–H": 1.14}, "Bader_charges": {"M": 2.51, "X": -1.59, "Y": -0.83, "H": 0.67}, "gap_at_Γ_eV": {"r²SCAN+rVV10": 4.52, "PBE0-D3(BJ)": 6.44}}, "products": {"distances_Å": {"M–X": 2.2, "M–Y": 1.87, "Y–H": 1.47, "X–H": 1.01}, "Bader_charges": {"M": 2.52, "X": -1.56, "Y": -0.86, "H": 0.68}, "Y's_neighbours_Å": "Al 1.87", "gap_at_Γ_eV": {"r²SCAN+rVV10": 4.47, "PBE0-D3(BJ)": 6.39}}, "atoms_about_M_at_the_top_Å": "Al(M) 0.00 0.00 0.00; O 1.71 -0.19 0.33; O -0.37 -1.12 -1.36; O -0.76 -1.26 1.14; O -1.77 0.63 -0.20; O(X) 0.07 1.95 0.66; H(H) 0.42 2.07 -0.41; F(Y) 0.93 1.72 -1.46; Al -2.27 -1.14 -0.33; Al -1.75 1.83 1.08; Al 2.99 1.02 0.32; O -1.62 0.87 2.66; O -0.97 0.84 -3.12; O 1.79 -0.28 -3.03; Al 1.13 3.15 1.61; O 2.69 2.67 0.70; O 3.62 0.58 -1.29; O 0.60 2.51 3.24; O -1.58 3.34 2.18; Al -0.17 2.28 -3.76; O -0.21 3.78 -2.81; O 0.30 4.65 1.05", "rates": {"25 °C": {"log10_prefactor_per_s": 12.7, "log10_rate_once_there_per_s": 11.7, "log10_rate_at_1_bar_per_s": 11.7, "its_range_over_the_methods": [10.1, 11.7], "free_energy_of_reaction_eV": -0.13}, "400 °C": {"log10_prefactor_per_s": 12.6, "log10_rate_once_there_per_s": 12.2, "log10_rate_at_1_bar_per_s": 8.8, "its_range_over_the_methods": [7.3, 8.8], "free_energy_of_reaction_eV": 0.46}, "900 °C": {"log10_prefactor_per_s": 12.6, "log10_rate_once_there_per_s": 12.3, "log10_rate_at_1_bar_per_s": 7.3, "its_range_over_the_methods": [6.4, 7.3], "free_energy_of_reaction_eV": 1.22}}}}, {"cell": 1, "atoms_M_and_X": [42, 63], "chosen_for": "being typical", "outcome": "By DFT, the molecule splits at another bond first, so only these products are given, as DFT relaxed them from the potential's. M and X stay bonded in the products.", "over_the_free_gas_and_the_bare_film_eV": {"products": {"r²SCAN+rVV10": 0.17, "r²SCAN": 0.36, "rev-vdW-DF2": 0.45, "PBE0-D3(BJ)": 0.32}}, "r²SCAN+rVV10": {"zero-point_energies_to_add_eV": {"products": 0.1}, "bare_film": {"M's_neighbours_Å": "O 1.81, O 1.82, O 1.85, O 1.88, O 1.91", "X's_neighbours_Å": "Al 1.78, Al 1.90, Al 1.91, Al 2.30", "angles_at_X_from_M_degrees": [91, 92, 156], "distances_Å": {"M–X": 1.91}, "Bader_charges": {"M": 2.5, "X": -1.68}, "gap_at_Γ_eV": {"r²SCAN+rVV10": 4.46, "PBE0-D3(BJ)": 6.4}}, "products": {"distances_Å": {"M–X": 2.25, "M–Y": 1.81, "Y–H": 1.42, "X–H": 1.03}, "Bader_charges": {"M": 2.52, "X": -1.59, "Y": -0.85, "H": 0.67}, "Y's_neighbours_Å": "Al 1.81", "gap_at_Γ_eV": {"r²SCAN+rVV10": 4.53, "PBE0-D3(BJ)": 6.47}}, "atoms_about_M_in_the_products_Å": "Al(M) 0.00 0.00 0.00; O -1.19 0.22 1.33; F(Y) -0.34 1.32 -1.19; O 1.49 1.03 0.36; O 1.00 -1.51 0.46; O -1.40 -0.91 -0.88; H(H) 0.45 0.40 -1.92; O(X) 0.91 -0.52 -1.99; Al -2.41 -1.00 0.65; Al 2.32 -1.50 -0.93; Al -0.94 -1.71 -2.51; Al 2.85 1.49 -0.83; Al -2.95 0.31 -1.85; O 3.49 -0.22 -0.51; O 0.34 -2.96 -2.02; O -1.75 -0.07 -3.21; O -2.78 2.08 -1.77; Al 1.98 -0.19 -3.40; O -0.42 3.84 -1.21; O 2.75 1.34 -2.69; Al -2.10 3.47 -0.87; O 0.76 0.96 -4.20; O 3.15 -1.41 -2.73; Al -1.00 1.23 -4.31", "rates": {"25 °C": {"free_energy_of_reaction_eV": 0.69}, "400 °C": {"free_energy_of_reaction_eV": 1.29}, "900 °C": {"free_energy_of_reaction_eV": 2.06}}}}, {"cell": 2, "atoms_M_and_X": [38, 97], "chosen_for": "being typical", "outcome": "Once put beside the bond, the molecule falls apart with no barrier. It was let go from a structure that the potential had relaxed with the molecule held together, which is no minimum, and which r²SCAN+rVV10 at 400 eV puts about 0.6 eV over the free gas. M and X stay bonded in the products.", "over_the_free_gas_and_the_bare_film_eV": {"products": {"r²SCAN+rVV10": -1.03, "r²SCAN": -0.83, "rev-vdW-DF2": -0.76, "PBE0-D3(BJ)": -0.84}}, "r²SCAN+rVV10": {"zero-point_energies_to_add_eV": {"products": 0.13}, "bare_film": {"M's_neighbours_Å": "O 1.74, O 1.79, O 1.82, O 1.83", "X's_neighbours_Å": "Al 1.79, Al 1.80, Al 1.89", "angles_at_X_from_M_degrees": [125, 134], "distances_Å": {"M–X": 1.79}, "Bader_charges": {"M": 2.49, "X": -1.67}, "gap_at_Γ_eV": {"r²SCAN+rVV10": 4.36, "PBE0-D3(BJ)": 6.29}}, "products": {"distances_Å": {"M–X": 2.2, "M–Y": 1.77, "Y–H": 2.07, "X–H": 1.0}, "Bader_charges": {"M": 2.51, "X": -1.55, "Y": -0.9, "H": 0.66}, "Y's_neighbours_Å": "Al 1.77, Al 1.79", "other_bonds_changed": {"made": {"Al–F(Y)": 1}}, "gap_at_Γ_eV": {"r²SCAN+rVV10": 4.49, "PBE0-D3(BJ)": 6.41}}, "atoms_about_M_in_the_products_Å": "Al(M) 0.00 0.00 0.00; O -0.86 0.96 -1.13; F(Y) 1.64 -0.46 0.51; O -0.76 -1.23 1.06; O 0.30 1.33 1.33; O(X) 0.51 -1.67 -1.35; H(H) 1.49 -1.71 -1.12; Al -0.41 0.34 2.67; O 2.47 0.72 -1.53; Al 0.25 -2.39 2.06; O 0.80 -0.86 3.05; Al 1.91 2.24 1.52; Al 3.33 -0.24 -0.02; O -0.63 -0.50 -3.48; Al -0.32 -3.35 -1.22; O 3.33 1.54 0.67; O 1.93 -2.79 1.59; Al 0.48 -1.85 -3.30; O 3.20 -2.00 -0.66; O 2.25 -1.32 -3.46; O 0.96 -4.29 -0.57; O 3.96 -0.95 1.79; Al 2.58 -3.68 -0.02; O -0.40 -3.39 -2.94", "rates": {"25 °C": {"free_energy_of_reaction_eV": -0.47}, "400 °C": {"free_energy_of_reaction_eV": 0.14}, "900 °C": {"free_energy_of_reaction_eV": 0.93}}}}, {"cell": 3, "atoms_M_and_X": [30, 68], "chosen_for": "low products", "outcome": "Once put beside the bond, the molecule falls apart with no barrier. It was let go from a structure that the potential had relaxed with the molecule held together, which is no minimum, and which r²SCAN+rVV10 at 400 eV puts about 0.8 eV over the free gas. M and X stay bonded in the products.", "over_the_free_gas_and_the_bare_film_eV": {"products": {"r²SCAN+rVV10": -1.59, "r²SCAN": -1.38, "rev-vdW-DF2": -1.37, "PBE0-D3(BJ)": -1.41}}, "r²SCAN+rVV10": {"zero-point_energies_to_add_eV": {"products": 0.12}, "bare_film": {"M's_neighbours_Å": "O 1.68, O 1.74, O 1.77, O 1.77", "X's_neighbours_Å": "Al 1.68, Al 1.76", "angles_at_X_from_M_degrees": [125], "distances_Å": {"M–X": 1.68}, "Bader_charges": {"M": 2.47, "X": -1.63}, "gap_at_Γ_eV": {"r²SCAN+rVV10": 4.31, "PBE0-D3(BJ)": 6.23}}, "products": {"distances_Å": {"M–X": 1.88, "M–Y": 1.84, "Y–H": 2.47, "X–H": 0.97}, "Bader_charges": {"M": 2.51, "X": -1.51, "Y": -0.91, "H": 0.65}, "Y's_neighbours_Å": "Al 1.84, Al 1.90, Al 2.42", "other_bonds_changed": {"made": {"Al–F(Y)": 1}, "parted": {"Al–O": 1}}, "gap_at_Γ_eV": {"r²SCAN+rVV10": 4.47, "PBE0-D3(BJ)": 6.39}}, "atoms_about_M_in_the_products_Å": "Al(M) 0.00 0.00 0.00; O 1.55 0.01 -0.86; O 0.41 -0.75 1.56; O -0.14 1.67 0.71; F(Y) -0.88 0.72 -1.45; O(X) -0.83 -1.56 -0.65; H(H) -0.57 -1.73 -1.58; Al 2.76 0.04 0.40; Al -1.81 2.12 0.30; O -2.14 -1.40 1.41; Al 1.46 -0.54 -2.62; Al -0.60 -2.12 2.15; Al -2.62 -1.73 -0.31; Al 1.65 -2.82 -0.16; O 1.42 -2.28 -1.90; O -3.13 1.05 -0.31; O 0.98 1.26 -3.03; O 0.59 -3.22 1.19; Al -0.73 0.85 -3.34; O -0.15 -0.85 -3.50; O -3.12 -0.99 -1.94; O -1.70 3.28 -1.00; Al -3.61 0.78 -2.07; O -2.41 1.56 -3.15; O -3.07 -3.46 -0.18", "rates": {"25 °C": {"free_energy_of_reaction_eV": -1.04}, "400 °C": {"free_energy_of_reaction_eV": -0.44}, "900 °C": {"free_energy_of_reaction_eV": 0.34}}}}, {"cell": 3, "atoms_M_and_X": [37, 101], "chosen_for": "a low top", "outcome": "The path has one saddle. The molecule rests on another atom than M, and the barrier includes its move from there, where it may split more easily. With the final settings and zero-point energies next to no barrier is left, so it has no rate.", "over_the_free_gas_and_the_bare_film_eV": {"before the top": {"r²SCAN+rVV10": -0.62, "r²SCAN": -0.42, "rev-vdW-DF2": -0.47, "PBE0-D3(BJ)": -0.46}, "top": {"r²SCAN+rVV10": -0.57, "r²SCAN": -0.38, "rev-vdW-DF2": -0.41, "PBE0-D3(BJ)": -0.42}, "products": {"r²SCAN+rVV10": -1.02, "r²SCAN": -0.84, "rev-vdW-DF2": -0.75, "PBE0-D3(BJ)": -0.88}}, "barrier_eV": {"r²SCAN+rVV10": 0.05, "r²SCAN": 0.04, "rev-vdW-DF2": 0.07, "PBE0-D3(BJ)": 0.04}, "r²SCAN+rVV10": {"zero-point_energies_to_add_eV": {"before the top": 0.05, "top": 0.02, "products": 0.1}, "top's_imaginary_wavenumber_with_the_rest_of_the_film_held_per_cm": 88, "bare_film": {"M's_neighbours_Å": "O 1.81, O 1.83, O 1.83, O 1.88, O 2.08", "X's_neighbours_Å": "Al 1.79, Al 1.81, Al 1.88", "angles_at_X_from_M_degrees": [94, 131], "distances_Å": {"M–X": 1.88}, "Bader_charges": {"M": 2.51, "X": -1.67}, "gap_at_Γ_eV": {"r²SCAN+rVV10": 4.31, "PBE0-D3(BJ)": 6.23}}, "before the top": {"distances_Å": {"M–X": 2.0, "M–Y": 2.79, "Y–H": 1.03, "X–H": 1.44}, "Bader_charges": {"M": 2.51, "X": -1.63, "Y": -0.83, "H": 0.72}, "Y's_neighbours_Å": "H 1.03, Al 2.20", "other_bonds_changed": {"made": {"Al–F(Y)": 1}}, "gap_at_Γ_eV": {"r²SCAN+rVV10": 4.29, "PBE0-D3(BJ)": 6.2}}, "top": {"distances_Å": {"M–X": 2.05, "M–Y": 2.3, "Y–H": 1.07, "X–H": 1.32}, "Bader_charges": {"M": 2.52, "X": -1.61, "Y": -0.82, "H": 0.7}, "gap_at_Γ_eV": {"r²SCAN+rVV10": 4.34, "PBE0-D3(BJ)": 6.25}}, "products": {"distances_Å": {"M–X": 2.38, "M–Y": 1.94, "Y–H": 2.6, "X–H": 0.98}, "Bader_charges": {"M": 2.52, "X": -1.52, "Y": -0.9, "H": 0.65}, "Y's_neighbours_Å": "Al 1.93, Al 1.94", "other_bonds_changed": {"made": {"Al–F(Y)": 1, "Al–O": 1}}, "gap_at_Γ_eV": {"r²SCAN+rVV10": 4.33, "PBE0-D3(BJ)": 6.24}}, "atoms_about_M_at_the_top_Å": "Al(M) 0.00 0.00 0.00; O -1.47 -0.56 0.88; O -0.75 0.21 -1.64; O 0.87 -1.63 -0.06; O 1.49 1.06 -0.81; O(X) 0.89 0.89 1.62; H(H) -0.02 1.77 1.25; F(Y) -0.79 2.08 0.58; Al 2.44 1.04 0.66; O 3.16 -0.49 1.13; O 0.02 -1.14 3.25; O -3.28 1.09 -0.26; Al 0.99 0.29 3.34; O 0.68 3.88 -1.08; O -2.67 2.07 2.80; O 2.69 -0.01 3.69; O 0.30 1.53 4.40; O -0.79 3.61 3.09; Al -2.30 3.69 2.17", "rates": {"25 °C": {"free_energy_of_reaction_eV": -0.5}, "400 °C": {"free_energy_of_reaction_eV": 0.07}, "900 °C": {"free_energy_of_reaction_eV": 0.81}}}}], "run_times": ["r²SCAN+rVV10 relaxation of the film alone, in VASP, 3 runs (110 atoms): 119 to 205 s each on 16 vCPUs (AMD EPYC, Intel Xeon).", "a search for the reaction's paths with the learned potential PET-MAD and D3(BJ), 3 runs (112 atoms): 6,142 to 10,024 s each on 8 vCPUs (AMD EPYC).", "r²SCAN+rVV10 search for the saddle and its two sides, in VASP, with the learned potential PET-MAD choosing the steps, 6 runs (112 atoms): 278 to 10,001 s each on 16 vCPUs (AMD EPYC, Intel Xeon).", "r²SCAN+rVV10 relaxation of the products, in VASP, with the learned potential PET-MAD choosing the steps, 6 runs (112 atoms): 86 to 207 s each on 16 vCPUs (AMD EPYC, Intel Xeon).", "single points in r²SCAN+rVV10, then rev-vdW-DF2, then r²SCAN, then PBE0-D3(BJ), in VASP, 14 runs (2 to 112 atoms): 238 to 1,905 s each on 16 vCPUs (AMD EPYC, Intel Xeon).", "r²SCAN+rVV10 vibrations of the reacting atoms, by finite differences, in VASP, 16 runs (110 to 112 atoms): 412 to 2,923 s each on 16 vCPUs (AMD EPYC, Intel Xeon).", "r²SCAN+rVV10 single points with no spin, opposed spins and as a triplet, in VASP, 8 runs (112 atoms): 398 to 857 s each on 16 vCPUs (AMD EPYC, Intel Xeon).", "r²SCAN+rVV10 relaxation of the film once the gas is taken out, in VASP, with the learned potential PET-MAD choosing the steps, 6 runs (110 atoms): 171 to 306 s each on 16 vCPUs (AMD EPYC, Intel Xeon).", "r²SCAN+rVV10 relaxation and vibrations of the free gas, in VASP (2 atoms): 341 s on 16 vCPUs (Intel Xeon)."]}